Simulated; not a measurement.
{"formula": "MgIr2Zn", "space_group": "C2/m", "property": "Mössbauer parameters", "of": {"nucleus": "193Ir"}, "method": {"name": "r²SCAN", "program": "dft", "known_error": "These runs use's own PAW data, which differ from the ground state's."}, "notes": ["Spin–orbit coupling is left out, which can move the gradients at and beside Ir. In our tests it moved some heavy elements' by next to nothing, and Bi's in Bi₂Se₃ by over half."], "values": {"sites": {"Ir": {"isomer_shift_mm_per_s": -0.17, "quadrupole_splitting_mm_per_s": 0.85, "Vzz_1e21_V_per_m2": 5.52, "asymmetry": 0.13, "Vzz_axis": "at 38° to its shortest bond (to Zn)"}}}, "structure": {"cell": {"a": 8.621, "b": 2.814, "c": 4.862, "beta": 101.18}, "sites": [["Mg", "2a", 0, 0, 0], ["Ir", "4i", 0.2459, 0, 0.736], ["Zn", "2d", 0, 0.5, 0.5]], "relaxed_in": "r²SCAN", "starting_structure": "a calculated one from the Alexandria database"}, "ground_state": {"method": "r²SCAN", "program": "dft", "energy_above_hull_meV_per_atom": 92, "magnetic_order": "none"}, "notes_on_the_results": {"notes": ["The parameters are for atoms at rest. Velocities are for the γ ray of 73 keV. The splitting has the sign of eQVzz, for the ground level's tabulated quadrupole moment Q of +751 mb (Stone, IAEA, INDC(NDS)-0833, 2021).", "By Löwdin's projections in the DFT code, Ir's d orbitals hold 8.32 electrons, and dxy + dx²−y² − (dxz + dyz)/2 − dz² is −0.54, with z along the axis of Vzz. These counts move charge from anions to cations, so they compare only between sites with like neighbours, and to about 0.03 electron. A positive imbalance makes Vzz more positive, but uneven p orbitals, which aren't counted, often outweigh it.", "The isomer shift is against Ir metal, from the density at the nucleus by a straight line that is fitted to the measured shifts of 7 sites. So few sites make the known error itself unsure, and five of them are complex ions, which we calculated in salts of our own choice."]}, "run_times": {"this_property": ["r²SCAN single point with electric field gradients (4 atoms, 18,000 k-points): 52 s on 16 vCPUs (Intel Xeon).", "r²SCAN single point with electric field gradients on a coarser k-mesh as a check (4 atoms, 7,776 k-points): 1.8 min on 4 vCPUs (Intel Xeon).", "r²SCAN single point (4 atoms, 3,960 k-points): 20 s on 16 vCPUs (AMD EPYC).", "Together these used 26 vCPU-minutes."]}}